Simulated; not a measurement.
{"formula": "Sc6Bi5Te", "space_group": "C2/m", "property": "surface energy and work function", "of": {"face": "(0 1 0)", "termination": "Sc2Bi2, with Sc2BiTe at 2.11 Å beneath it as cut"}, "method": {"name": "r²SCAN+rVV10 on a slab", "program": "dft", "known_error": "In our r²SCAN tests, work functions were 0.2 eV too low on average and up to 0.7 (37 faces of 16 crystals), and five elements' mean surface energies within 21% of measurement; compounds' are untested."}, "notes": ["The surface stress is rough: in our test on one face of a metal, it went from 0.8 to 1.9 N/m with the mesh and the thickness.", "The cut breaks 15.9 Sc–Bi (2.97 to 2.98 Å) bonds per nm², for the two new faces together.", "The slab is bare and stoichiometric. A learned potential (PET-OMat) chose its cut and starting positions, from which r²SCAN+rVV10 relaxed it. A reconstruction may have been missed, and no other thickness was tried.", "The values leave out spin–orbit coupling."], "structure": {"cell": {"a": 7.298, "b": 12.656, "c": 7.299, "beta": 109.45}, "sites": [["Sc", "4i", 0.2486, 0, 0.7513], ["Sc", "8j", 0.2488, 0.1675, 0.249], ["Bi", "2a", 0, 0, 0], ["Bi", "4g", 0, 0.3338, 0], ["Bi", "4h", 0, 0.1667, 0.5], ["Te", "2d", 0, 0.5, 0.5]], "relaxed_in": "r²SCAN+rVV10", "starting_structure": "a calculated one from the Alexandria database", "slab": {"atoms": 24, "thickness_A": 12.7, "surface_cell": {"a": 7.3, "b": 7.3, "gamma": 70.6}}}, "values": {"surface_energy_J_per_m2": 1.18, "work_function_eV": 4.03, "tensile_surface_stress_averaged_over_directions_N_per_m": 1.4, "outer_atoms_move_out_from_slab_middle_A": {"Bi": 0.25, "Sc": -0.3}}, "ground_state": {"method": "r²SCAN+rVV10", "program": "dft", "energy_above_hull_meV_per_atom": 5, "magnetic_order": "none"}, "notes_on_the_results": {"notes": ["Another cut of this face gives 1.11 J/m², as the mean of its two sides."]}, "run_times": {"this_property": ["The learned potential PET-OMat, first guess at the structure, which DFT may not use (12 atoms): 7 s on 4 vCPUs (AMD EPYC).", "The learned potential PET-OMat, screening and relaxations of candidate slabs, 3 runs (at most 112 atoms): from 34 s (1 face) to 3.1 min (17 faces) on 16 vCPUs (AMD EPYC), summing to 4.4 min.", "r²SCAN+rVV10 relaxation in a fixed cell, 4 runs (cell with vacuum): from 32 s (24 atoms, 25 k-points, 4 steps) to 81 s (48 atoms, 16 k-points, 4 steps) on 16 vCPUs (AMD EPYC), summing to 3.5 min.", "r²SCAN+rVV10 single point, 7 runs: from 47 s (24 atoms, 64 k-points, cell with vacuum) to 1.8 min (48 atoms, 30 k-points, cell with vacuum) on 16 vCPUs (AMD EPYC), summing to 7.8 min.", "Together these used 4.2 vCPU-hours.", "These runs were for 4 cuts of its faces together."]}}